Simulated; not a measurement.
{"formula": "TlAsS2O8", "space_group": "R-3", "property": "Bader charges", "method": {"name": "r²SCAN, with Bader's analysis of the density", "program": "our DFT code", "known_error": "In our tests on over 100 crystals, our DFT code's and VASP's mean charges of an element differed by 0.01 e in the median, and by about 0.3 e at most, in perchlorates, where our DFT code's match a calculation with all the electrons."}, "notes": ["A Bader charge is not an oxidation state: in a salt it's usually smaller, and in an alloy it also counts how the atoms share the space.", "Our own script averages the atoms' charges, and gives any maximum of the density on a bond between two like atoms of a non-metal or metalloid to those atoms.", "The values leave out spin–orbit coupling.", "The remaining notes are on the crystal's structure and ground state.", "The gap in r²SCAN is typically 20 to 30% too narrow, by our tests.", "With spin–orbit coupling a gap in r²SCAN is usually too narrow, so it needn't be nearer the real one than the gap without."], "values": {"mean_charges_e": {"Tl": 0.89, "As": 1.96, "S": 4.05, "O": -1.37}, "mean_basin_volumes_Å3": {"Tl": 30.4, "As": 11.3, "S": 3.6, "O": 15.4}}, "structure": {"cell": {"a": 4.907, "c": 24.987}, "sites": [["Tl", "3a", 0, 0, 0], ["As", "3b", 0, 0, 0.5], ["S", "6c", 0, 0, 0.2379], ["O", "6c", 0, 0, 0.2961], ["O", "18f", 0.0132, 0.293, 0.2176]], "relaxed_in": "r²SCAN", "starting_structure": "a calculated one from the Alexandria database"}, "ground_state": {"method": "r²SCAN", "program": "our DFT code", "energy_above_hull_meV_per_atom": 45, "magnetic_order": "none"}, "run_times": {"this_property": ["Our DFT code, r²SCAN single point with Bader charges (12 atoms, 256 k-points): 25 s on 4 vCPUs (Intel Xeon)."]}}